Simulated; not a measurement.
{"formula": "Sr2Fe2O5", "space_group": "Ima2", "property": "spontaneous polarisation and its reversal", "method": {"name": "r²SCAN+U (U = 2.5 eV on Fe), by the Berry phase along a path from a relaxed non-polar structure, at 0 K", "program": "The DFT code, with our own scripts for that structure, the path, the branch and the barrier", "known_error": "In our tests on 22 ferroelectric phases, the polarisation at 0 K was typically 28% from the one measured at finite temperature and usually too high, by half or more in all five with barriers under 5 meV per atom. At worst it was 6.6 times the measured one in SrBi₂Ta₂O₉ and 3.5 times in Sn₂P₂S₆, or 1.9 and 2.3 times other published values, which we took up only after seeing those misses. No measurement tests the barrier or the field."}, "notes": ["The polarisation is the change from the reference, a non-polar structure halfway to the reversed crystal, on the one branch that the Berry phase follows over 7 points of a path from there to the crystal, which are interpolated and not relaxed. It is the charge that this route carries, and one that moves other atoms, or turns whole molecules, can give another size or the opposite sign.", "The reference was relaxed with its symmetry held, and is given with its own axes, origin and order of sites.", "The shifts of the crystal's sites run from the reference to the crystal, and are measured from the mean of the O atoms.", "The reference is the top of the path. Another route could be easier.", "The ideal field comes from the path's steepest slope of the energy against the polarisation, with the whole crystal turning over at once. Real crystals switch at far lower fields, by moving the walls between domains, if they don't break down first.", "Of three far references that were found, DFT was given only the two that a learned potential, PET-OMat, chose after relaxing each itself. No value here is the potential's.", "Beside a near reference, a far one is taken for the top of the polar well only where a firm path with a low barrier leads to it.", "The remaining notes are on the crystal's structure and ground state.", "In our tests on oxides, the gap in r²SCAN with a U missed measured ones by 0.5 eV on average, and was about as often too wide as too narrow.", "r²SCAN+U can choose the wrong magnetic order, or give one to a crystal that really has none."], "caution": "Some of these results are doubtful; see the notes after them.", "structure": {"cell": {"a": 15.473, "b": 5.708, "c": 5.543}, "sites": [["Sr", "8c", 0.1087, 0.017, 0], ["Fe", "4a", 0, 0, 0.4953], ["Fe", "4b", 0.25, 0.5683, 0.0356], ["O", "4b", 0.25, 0.6408, 0.3698], ["O", "8c", 0.0086, 0.7474, 0.2468], ["O", "8c", 0.1397, 0.0514, 0.4808]], "relaxed_in": "r²SCAN+U (U = 2.5 eV on Fe)", "starting_structure": "a calculated one from the Materials Project"}, "values": {"spontaneous_polarisation_μC_per_cm2": 32.5, "switching_barrier_upper_bound_meV_per_atom": 85.7, "polar_well_depth_upper_bound_meV_per_atom": 85.7, "ideal_switching_field_upper_bound_MV_per_cm": 49.9, "its_components_along_the_axes_μC_per_cm2": {"c": 32.5}, "quanta_between_branches_μC_per_cm2": {"c": 36.3}, "shifts_along_the_polarisation_Å": {"Sr": 0.19, "Fe1": 0.17, "Fe2": 0.39, "O1": -0.53, "O2": 0.18, "O3": 0.09}, "reference_band_gap_eV": 1.22, "reference_energy_above_the_crystal_meV_per_atom": 85.7, "reference_structure": {"space_group": "Imma", "cell": {"a": 5.41, "b": 15.926, "c": 5.686}, "sites": [["Sr", "8h", 0, 0.1072, 0.4824], ["Fe", "4a", 0, 0, 0], ["Fe", "4e", 0, 0.25, 0.9303], ["O", "4e", 0, 0.25, 0.6067], ["O", "8g", 0.25, 0.5061, 0.25], ["O", "8h", 0, 0.1401, 0.0376]]}}, "ground_state": {"method": "r²SCAN+U", "program": "dft", "energy_above_hull_meV_per_atom": 0, "magnetic_order": "antiferromagnetic"}, "notes_on_the_results": {"notes": ["The path has a gap at every point that was calculated.", "Another reference, in space group P4/mmm, lies 222 meV per atom above the crystal. Its unrelaxed path's barrier is 222 meV per atom. It gives the same polarisation.", "The search went on to far references, which take a large shear, or a shift of over 1.2 Å for some atom or 0.56 Å as a root mean square. Their paths' values are printed only for comparison, since a real crystal may well not switch by so long a route.", "A far one, in space group P4/mmm, lies 33.7 meV per atom above the crystal. Its unrelaxed path's barrier is 160 meV per atom, and it carries 40.1 μC/cm².", "A far one, in space group Imma, lies 28.5 meV per atom above the crystal. Its unrelaxed path's barrier is 384 meV per atom, and it carries 76.4 μC/cm²."]}, "run_times": {"this_property": ["r²SCAN+U relaxation, 9 runs (36 atoms, spin-polarised): from 17 s (36 k-points, 2 steps) to 56 s (80 k-points, 2 steps) on 16 vCPUs (AMD EPYC), summing to 4.7 min.", "r²SCAN+U single point, 3 runs (spin-polarised): from 15 s (18 atoms, 245 k-points) to 23 s (36 atoms, 100 k-points) on 16 vCPUs (AMD EPYC), summing to 56 s.", "r²SCAN+U single point (18 atoms, 150 k-points, spin-polarised): 35 s on 4 vCPUs (AMD EPYC).", "r²SCAN+U single point with band energies, 13 runs (spin-polarised): from 10 s (18 atoms, 150 k-points, bands at 10 k-points) to 69 s (36 atoms, 100 k-points, bands at 47 k-points) on 16 vCPUs (AMD EPYC), summing to 6.5 min.", "r²SCAN+U single point with Berry-phase polarisation, 44 runs (36 atoms, 50 k-points, spin-polarised): 1.9 to 7.1 min each on 16 vCPUs (AMD EPYC), summing to 3.0 h.", "The learned potential PET-OMat, screening of polarisation-switching paths (36 atoms, 3 paths): 29 s on 4 vCPUs (Intel Xeon).", "Together these used 50 vCPU-hours."]}}